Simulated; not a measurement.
{"property": "adsorption energy", "adsorbate": "SiMe2(NMe2)2", "adsorbate_name": "bis(dimethylamino)dimethylsilane", "adsorbate_formula": "C6H18N2Si", "surface": "bare Pd(111)", "series": ["Adsorption of SiMe2(NMe2)2 on the close-packed faces of bare metals, changing the metal"], "definition": "The energy of the slab with one adsorbate, less those of the relaxed clean slab and the free adsorbate, so that a negative one means binding. It has no zero-point, thermal or spin–orbit term.", "method": "Plane-wave PAW DFT, with a dipole correction and Gaussian smearing of 0.2 eV, extrapolated to none. r²SCAN+rVV10 relaxed the slabs at a cutoff of 570 eV with a shifted 2×2 mesh, and their energies are single points with a shifted 3×3 mesh. rev-vdW-DF2 and vdW-DF2 each relaxed the lowest structure and its references again, with no search of its own (so a looser form may be lower in it) and with the slab scaled to its own lattice, at 510 eV (570 for vdW-DF2). The free adsorbate is in a box, at Γ with 0.01 eV of smearing, relaxed from a conformer that the learned potential OrbMol chose. The DFT code's cutoffs are the middle of a smooth edge, and its single points have its search for lower electronic states. The slab's runs have no spin, though r²SCAN+rVV10 would lower the clean one's free energy at this smearing by 0.43 eV by making it magnetic, which is probably an artefact.", "slab": "The slab was cut from the bulk crystal, with 4 atomic layers. The lowest 2 are held at the bulk's places. Its cell has 64 Pd, and one adsorbate on one side, which is 0.95 per nm².", "search": "The learned potential PET-MAD with D3 and another learned potential proposed poses from 240 starts and 48 further moves. DFT took a few steps in 10 trials, and went on to relax 2. The search was for the whole molecule, and didn't look for its reactions, whose products may lie much lower. Starts were put in contact, so a barrier may lie between the gas and a structure here.", "known_errors": "Against 16 measured energies of NH₃ and small organic molecules on Cu, Ag, Au and Pt, r²SCAN+rVV10 failed our check. It missed them by 0.22 eV on average (31% of their mean), always binding too strongly, and changes between like cases by 0.22 eV (42%). The other methods' errors in the energies were 11% in rev-vdW-DF2, 34% in vdW-DF2 and 55% in RPBE (4 cases). None of those adsorbates had Si. Against the RPA on its own structures, on Cu, Ru, Mo and TiN, r²SCAN+rVV10 bound molecules more strongly by 0.42 eV on average (44%, in 38 cases), and atoms and radicals by 0.45 eV (12%, in 17). rev-vdW-DF2 did so by 21% and 13%. In 70 random cases, two searches that were at least as thorough as this one differed by over 0.05 eV in five (by up to 1.2 eV, or about 50%), and in a sixth only one of them found a minimum with the molecule whole. So a lower structure is missed in a few per cent or more. In 25 cases, 1.3 to 2 times the area moved the energy by 0.02 eV on average (1%), and 0.19 at most. On ten metallic faces two more held layers moved CO's and O's energies by 0.06 eV on average (2%), and by 0.13 at most.", "adsorption_energy_eV": {"r²SCAN+rVV10": -1.96, "rev-vdW-DF2": -1.53, "vdW-DF2": -1.0}, "agreement": "The 3 functionals agree on the sign. They span 0.96 eV, or 49% of r²SCAN+rVV10's value.", "log10_of_the_desorption_rate_per_s": {"about": "Only an estimate, which takes the binding energy for the barrier. Its prefactor of 1e16 per second is assumed, and could be off by two or three powers of ten. Each 0.1 eV of error in the energy is about another, and r²SCAN+rVV10 mostly binds too strongly, so the true rate is probably higher, and may lie outside the range. A reaction may come first.", "150 °C": {"r²SCAN+rVV10": -7, "range_over_the_functionals": [-7, 4]}, "300 °C": {"r²SCAN+rVV10": -1, "range_over_the_functionals": [-1, 7]}}, "in_r²SCAN+rVV10": {"geometry": {"about": "A bond here is a distance within 0.4 Å of the sum of two covalent radii, or 0.3 Å with H.", "binding": "2 of its N are each bonded to 1 Pd of the surface.", "bonds_to_the_surface": {"adsorbate N (which had bonds to 2 C and 1 Si) to surface Pd": {"ang": [2.27, 2.28], "bond_index_ICOBI": [0.23, 0.23]}}, "height_of_its_lowest_N_over_the_outermost_Pd_ang": 2.4, "its_most_changed_bonds_free_and_adsorbed_ang": {"Si–N": [[1.724, 1.796], [1.724, 1.794]], "C–N": [[1.445, 1.484], [1.448, 1.484], [1.445, 1.481], [1.448, 1.481]], "Si–C": [[1.871, 1.853], [1.871, 1.875]]}, "largest_move_in_the_slab_but_for_H_ang": {"Pd": 0.14}, "shortest_distance_to_its_periodic_images_ang": 3.87}, "parts_of_the_energy_eV": {"straining_the_slab": 0.09, "straining_the_adsorbate": 0.64, "between_its_periodic_images_without_the_slab": -0.01, "joining_the_two_in_those_shapes": -2.68}, "rVV10's_term_within_the_whole_eV": -0.97, "bader_charges_e": {"net_on_the_adsorbate's_atoms": 0.21, "at_its_closest_bonds_before_and_after": {"adsorbate N (which had bonds to 2 C and 1 Si)": [-1.53, -1.4], "surface Pd": [-0.03, 0.09]}}, "dipole_of_the_free_adsorbate_debye": 0.06, "work_function_clean_and_covered_eV": [5.33, 3.46], "d_band_centre_of_the_clean_site_from_the_fermi_level_eV": {"Pd": -1.82}, "structure": {"about": "In Å, from the slab's nearest atom, with z along the outward normal.", "cell_ang": [[11.004, 0.0, 0.0], [-5.502, 9.529, 0.0], [0.0, 0.0, 28.0]], "adsorbate": ["Si -1.58 0.92 3.15", "C 0.04 0.02 3.15", "H -0.08 -0.98 3.56", "H 0.51 -0.09 2.15", "H 0.75 0.56 3.78", "C -2.06 1.18 4.95", "H -2.14 0.22 5.46", "H -3.00 1.71 5.08", "H -1.28 1.76 5.46", "C -2.74 -1.49 2.81", "N -2.89 -0.06 2.41", "C -4.25 0.35 2.82", "H -3.56 -2.06 2.37", "H -1.80 -1.90 2.43", "H -2.77 -1.60 3.90", "H -4.99 -0.27 2.29", "H -4.44 1.39 2.53", "H -4.40 0.23 3.90", "C -0.10 3.13 2.82", "N -1.40 2.54 2.41", "C -2.45 3.51 2.82", "H 0.73 2.52 2.44", "H -0.02 3.23 3.91", "H 0.00 4.12 2.37", "H -2.43 3.69 3.90", "H -3.44 3.16 2.52", "H -2.27 4.46 2.30"], "nearest_atoms_of_the_slab": ["Pd 0.00 0.00 0.00", "Pd -2.77 0.01 0.14", "Pd -1.40 2.40 0.14", "Pd -5.55 0.01 -0.02", "Pd -2.79 4.80 -0.02", "Pd -0.01 4.80 -0.02", "Pd -4.16 -2.39 -0.02", "Pd -1.39 -2.39 -0.02", "Pd 1.38 2.40 -0.02", "Pd -4.18 2.41 -0.01", "Pd 2.73 0.01 0.01", "Pd 1.36 -2.37 0.01", "Pd -6.91 -2.37 0.01", "Pd -5.53 4.78 0.01", "Pd -6.91 2.40 0.01", "Pd -2.77 -4.75 0.01"]}}, "as_the_other_functionals_relaxed_it": {"rev-vdW-DF2": {"lattice_longer_by_percent": 0.6, "bond_from_its_N_to_Pd_ang": 2.31}, "vdW-DF2": {"lattice_longer_by_percent": 5.1, "binding": "Its N is near enough to the surface's Pd for a long or partial bond.", "distance_from_its_N_to_Pd_ang": 2.58}}, "orbital_levels_from_the_vacuum_eV": {"about": "An empty level within 1.2 eV of the vacuum is left out.", "r²SCAN+rVV10": {"free_adsorbate": {"highest_filled": -4.92}}}, "runs_below": "They are those on the slab with its adsorbate, and any that ran out of memory. The references' had like inputs, and are left out with their warnings. The first steps were stopped after six on purpose, which the DFT code can call a failure.", "run_times": ["relaxations with a learned potential, and not DFT (91 atoms): 44 s on one shared H100.", "search for poses with the learned potential PET-MAD-S 1.6.0 and D3 (91 atoms): 993 s on 16 vCPUs (Intel Xeon).", "r²SCAN+rVV10 first steps from several poses in the DFT code, 3 runs (91 atoms): 818 to 1,116 s each on 8 vCPUs (AMD EPYC, Intel Xeon).", "r²SCAN+rVV10 relaxation, 2 runs (91 atoms): 168 to 835 s each on 8 vCPUs (Intel Xeon).", "r²SCAN+rVV10 single point (91 atoms): 1,255 s on 8 vCPUs (Intel Xeon).", "rev-vdW-DF2 relaxation (91 atoms): 326 s on 8 vCPUs (AMD EPYC).", "rev-vdW-DF2 single point (91 atoms): 346 s on 8 vCPUs (Intel Xeon).", "vdW-DF2 relaxation (91 atoms): 344 s on 8 vCPUs (AMD EPYC).", "vdW-DF2 single point (91 atoms): 203 s on 16 vCPUs (Intel Xeon)."]}